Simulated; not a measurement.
{"step": "H2O* → OH* + H*", "face": "HfSi(210)", "about": "Part of a network of reactions for the thermal atomic layer deposition of HfSi on itself. The slab was cut from the crystal at rev-vdW-DF2's lattice (a = 6.878, b = 3.778, c = 5.234 Å), and is 6.0 Å thick, with its lowest 42% of atoms held and Si outermost. In rev-vdW-DF2 it had the lowest surface energy of 39 endings of 9 low-index faces that aren't polar, each in its smallest cell, at chemical potentials midway between those of the film's equilibria with its two neighbouring solids. In rev-vdW-DF2's tests of this slab with Cl, CO and an adatom, a finer k-mesh than the energies' moved an energy of adsorption by up to 0.004 eV (0.2%), a wider cell (where the site was the same) by 0.009 eV (0.5%), and more held layers by 0.07 eV (4.1%), where the percentages are of those energies' mean size.", "method": "Plane-wave PAW DFT in our DFT code. rev-vdW-DF2 made the structures and vibrations, from starts that learned potentials proposed, and r²SCAN+rVV10, optB88-vdW and RPBE are single points on those structures. optB88-vdW is close kin to rev-vdW-DF2, so their agreement shows little, and RPBE has no dispersion, so it binds large fragments too weakly. A star marks what is adsorbed. Each fragment is alone in its cell on a clean face, where a film that grows is crowded and rough. Energies are electronic, with no zero-point energy unless they say so. The slab is Hf24Si24, with its lowest 20 atoms held, in a cell of 1.07 nm² by 22.5 Å, with a dipole correction. Its k-mesh is 2×2 shifted for structures and 3×3 for energies, which are extrapolated from a Gaussian smearing of 0.2 eV. Each energy had a search for lower electronic states. rev-vdW-DF2's also tested for a magnet, and the other methods have spin only where it found one. Wavenumbers are with the slab held still, so by the reduced mass the stretch of a bond to one of its atoms is too low, by up to about half where that atom is much the lighter. Reactants and products are each at their lowest found, and apart, from runs that aren't among those timed here. Free molecules and solids were relaxed in rev-vdW-DF2 too, in cells and meshes of their own, and each method has one cutoff for them and the slab. Atoms count as bonded within 1.22 times the sum of their covalent radii plus 0.1 Å, and hollows of different stacking aren't told apart.", "search": "The learned potential PET-MAD began 18 scans and 40 guesses with the bonds half made, and refined the lowest, which it also tried at 24 other places. Another learned potential climbed from 32 copies of the lowest tops. DFT tried 3 of the lowest paths, and a lower one may exist. Moves between sites and conformers are taken to be faster than the step. One calculator jumped between all these structures, which is the likely cause of any warning on its trajectory's energy.", "known_errors": ["Against 15 barriers of small molecules on Ru, Rh, Ir and NiAl, derived from measurements (three are those of functionals that match molecular beams, one of them RPBE), the mean absolute error was 0.41 eV (46% of the mean size) in rev-vdW-DF2, 0.50 (55%) in r²SCAN+rVV10, 0.35 (39%) in optB88-vdW and 0.16 (18%) in RPBE. On average rev-vdW-DF2 put the 7 from the gas 0.56 eV (77%) too low, the 5 splittings on the surface 0.29 eV (31%) too low and the 3 recombinations 0.28 eV (22%) too high. In rev-vdW-DF2, 29 differences between them of over 0.2 eV (0.87 on average) were 58% off, and 86% had the right sign. So rev-vdW-DF2 missed our pass mark (0.2 eV and 25%, with differences under 50% off and 85% right in sign). RPBE met it. Trends between faces are barely tested. No measured case had a halogen, a precursor or a large ligand, or was on Mo or a silicide.", "A random 162 steps were searched again on PET-MAD alone, about three times as hard and from another seed. In rev-vdW-DF2 its top was over 0.1 eV lower (about 14% of a typical barrier) in 24, and that much higher in 11. Only 10 of the lower ones were converged saddles that lead to the products, and those were at most 0.5 eV lower.", "As a test of the program alone, VASP made r²SCAN+rVV10 single points on the same structures for 1099 steps of smaller fragments without spin. Its barriers differed from our DFT code's by a mean 0.004 eV (0.6% of their mean size), and by at most 0.03."], "outcome": "The top is a saddle that was converged on DFT's forces, with a negative curvature along its mode. DFT relaxations from its two sides gave the structures before and after it. Those could stop at 0.05 eV/Å, so either may be a shelf and no true minimum.", "top_above_the_reactants_eV": {"rev-vdW-DF2": 0.57, "r²SCAN+rVV10": 0.63, "optB88-vdW": 0.57, "RPBE": 0.61, "range": "0.06 eV, 10% of their mean size (0.06 eV without RPBE)"}, "top_above_the_free_molecule_eV": {"rev-vdW-DF2": -0.4, "r²SCAN+rVV10": -0.47, "optB88-vdW": -0.41, "RPBE": 0.02, "range": "0.49 eV, 151% of their mean size (0.07 eV without RPBE)", "signs": "too near zero to tell"}, "reaction_energy_eV": {"rev-vdW-DF2": -0.54, "r²SCAN+rVV10": -0.48, "optB88-vdW": -0.6, "RPBE": -0.45, "range": "0.15 eV, 29% of their mean size (0.12 eV without RPBE)", "signs": "agree"}, "rates": {"about": "By transition-state theory, at kT/h over the highest in free energy of the top and the two sides, with no tunnelling, diffusion or count of equivalent paths. Where two fragments meet, a constant is per site, and is to be multiplied by both coverages. The adsorbate's atoms vibrate harmonically on a rigid slab, with imaginary modes and those under 50 cm⁻¹ raised to that, which understates the entropy of what is loosely bound.", "°C": [200, 300, 400], "forward": {"rev-vdW-DF2_zero_point_change_to_the_top_eV": -0.19, "rev-vdW-DF2_prefactor_over_the_top_at_300_°C_per_s": "1.9e+12", "log10_rate_constant_per_s": {"rev-vdW-DF2": [8.2, 8.9, 9.4], "r²SCAN+rVV10": [7.6, 8.4, 9.0], "optB88-vdW": [8.2, 8.9, 9.5], "RPBE": [7.8, 8.6, 9.1], "range": [0.6, 0.5, 0.5], "range_without_RPBE": [0.6, 0.5, 0.5]}}, "backward": {"rev-vdW-DF2_zero_point_change_to_the_top_eV": -0.03, "rev-vdW-DF2_prefactor_over_the_top_at_300_°C_per_s": "2.7e+12", "log10_rate_constant_per_s": {"rev-vdW-DF2": [1.0, 3.0, 4.4], "r²SCAN+rVV10": [0.9, 3.0, 4.4], "optB88-vdW": [0.3, 2.4, 3.9], "RPBE": [1.5, 3.4, 4.7], "range": [1.2, 1.0, 0.8], "range_without_RPBE": [0.7, 0.6, 0.5]}}, "from_the_gas": {"about": "Of an ideal gas that is trapped at every collision, and then either leaves or takes this step, on 15 sites a nm².", "collisions_per_site_and_s_at_10_Pa": [19000.0, 17000.0, 16000.0], "log10_chance_per_collision": {"rev-vdW-DF2": [0.0, 0.0, 0.0], "r²SCAN+rVV10": [0.0, 0.0, 0.0], "optB88-vdW": [0.0, 0.0, 0.0], "RPBE": [-1.9, -2.0, -2.0], "range": [1.9, 2.0, 2.0], "range_without_RPBE": [0.0, 0.0, 0.0]}}}, "in_rev-vdW-DF2": {"apart": {"H2O*": "O to 1 Hf", "H*": "H to 2 Hf", "OH*": "O to 1 Hf"}, "along_the_path": {"before": {"eV_against_the_top_on_the_structures_mesh": -0.57, "parting_O1–H2_Å": 0.98, "bonded": "O to 1 Hf"}, "top": {"eV_against_the_top_on_the_structures_mesh": 0.0, "parting_O1–H2_Å": 1.37, "bonded": "O to 1 Hf; H to 1 Hf and 1 Si"}, "after": {"eV_against_the_top_on_the_structures_mesh": -0.6, "parting_O1–H2_Å": 2.27, "bonded": "O to 1 Hf; H to 1 Hf and 1 Si"}}, "at_the_top": {"bonds_to_the_slab_Å": {"O1–Hf(s)": [2.11], "H2–Si(s)": [1.78], "H2–Hf(s)": [2.18]}, "own_bonds_Å": {"O1–H3": 0.97}, "bader_charge_e": -0.53, "bader_charges_e": {"O1": -1.13, "H2": 0.04, "H3": 0.56}, "work_function_eV": {"clean": 4.4, "with_it": 4.25}, "d_band_centre_of_the_bonded_atoms_when_clean_eV": 1.36, "largest_move_of_a_slab_atom_Å": 0.2, "wavenumbers_cm-1": "1119i 99 277 350 449 483 814 1127 3677", "structure_Å": "O1 0.00 0.00 1.83; H2 -1.24 0.02 1.25; H3 0.12 0.75 2.44; Hf(s) 0.34 0.19 -0.24; Si(s) -2.51 0.15 0.00"}}, "notes": ["No barrier was sought between the gas and its adsorbed state."], "run_times": ["a search for a fragment's poses with the learned potential PET-MAD (51 atoms): 102 s on 16 vCPUs (AMD EPYC).", "a search for a step's saddles with the learned potential PET-MAD (51 atoms): 354 s on 16 vCPUs (AMD EPYC).", "rev-vdW-DF2 search for a saddle and its ends in our DFT code, with the learned potential PET-MAD choosing the steps (51 atoms): 611 s on 16 vCPUs (AMD EPYC).", "rev-vdW-DF2 relaxation of a slab in our DFT code (48 atoms): 69 s on 16 vCPUs (Intel Xeon).", "rev-vdW-DF2 single point on a slab in our DFT code, with a search for lower electronic states, 3 runs (48 to 51 atoms): 25 to 284 s each on 16 vCPUs (AMD EPYC, Intel Xeon).", "r²SCAN+rVV10 single point on a slab in our DFT code, with a search for lower electronic states, 2 runs (48 to 51 atoms): 90 to 108 s each on 16 vCPUs (AMD EPYC).", "optB88-vdW single point on a slab in our DFT code, with a search for lower electronic states, 2 runs (48 to 51 atoms): 50 s each on 16 vCPUs (AMD EPYC).", "RPBE single point on a slab in our DFT code, with a search for lower electronic states, 2 runs (48 to 51 atoms): 24 to 39 s each on 16 vCPUs (AMD EPYC, Intel Xeon).", "searches for saddles and their ends with a learned potential, and not DFT (51 atoms): 14 s on one shared H100.", "rev-vdW-DF2 force constants of an adsorbate by finite differences in our DFT code (51 atoms): 165 s on 16 vCPUs (AMD EPYC)."]}